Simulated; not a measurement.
{"formula": "Cs5AgPoO2", "space_group": "P4/mmm", "property": "refractive index and optical absorption", "method": {"name": "r²SCAN+rVV10 by independent particles, moved to HSE06's gap, without excitons, local fields, phonons or spin–orbit coupling", "program": "dft", "known_error": "In our tests on 54 crystals with direct gaps over 1.2 eV, it missed the refractive index measured below the gap by 3% on average, while Abbe numbers were about a quarter too high, and absorption near the edge was often only half the measured."}, "notes": ["If p, d or f levels of Po form a band edge, spin–orbit coupling mixes them, which can brighten a weak or forbidden transition, though not one that parity forbids, and can shrink the spread between polarisations.", "The onsets share the error of HSE06's gap. We have no test against measurement on compounds of Po or At, and in our tests on 56 of Tl, Pb or Bi, HSE06 without spin–orbit coupling missed the measured gap by 0.5 eV on average, and was usually too wide.", "The remaining notes are on the crystal's structure and ground state.", "Nearly all the compounds of Po from which the hull is built are copies of like elements' compounds, so a missing competing phase is likelier than usual.", "r²SCAN+rVV10 puts Cu's and Ag's filled d levels too high, so such a compound's gap is typically 0.6 to 1.1 eV too narrow, and can close."], "caution": "Some of these results are doubtful; see the notes after them.", "structure": {"cell": {"a": 5.939, "c": 9.857}, "sites": [["Cs", "1a", 0, 0, 0], ["Cs", "4i", 0, 0.5, 0.2696], ["Ag", "1b", 0, 0, 0.5], ["Po", "1c", 0.5, 0.5, 0], ["O", "2g", 0, 0, 0.2963]], "relaxed_in": "r²SCAN+rVV10", "starting_structure": "a guess, made by putting other elements into another crystal's structure, with its cell estimated from like compounds, by learned potentials and a fit to DFT's volumes"}, "values": {"refractive_index_at_long_wavelengths": 1.93, "electronic_permittivity": 3.74, "refractive_index_at_589_nm": 2.04, "refractive_index_at_589_nm_by_polarisation": {"across c": 2.0, "along c": 2.11}, "birefringence_at_long_wavelengths": 0.075, "birefringence_at_589_nm": 0.11, "abbe_number": null, "onset_of_direct_absorption_at_1_per_μm_eV": 2.82, "onset_above_band_gap_eV": 0.71, "onset_of_direct_absorption_at_10_per_μm_eV": 3.26, "direct_absorption_at_589_nm_per_μm": 0, "efficiency_of_an_ideal_solar_cell_0.5_μm_thick_by_direct_absorption_percent": 5.4}, "ground_state": {"method": "r²SCAN+rVV10", "program": "dft", "energy_above_hull_meV_per_atom": 11, "magnetic_order": "none"}, "notes_on_the_results": {"notes": ["Every transition is moved up by 0.97 eV, which makes the least direct gap 2.14 eV, as in HSE06. The band gap in HSE06 is 2.11 eV, and without phonons nothing is absorbed between the two.", "The transition across r²SCAN+rVV10's least direct gap, at Γ, is forbidden or nearly so: its Kane energy 2|p|²/m is under 0.01 eV. The first transition at that point whose mean Kane energy is 1 eV or more lies 1.35 eV higher.", "Direct absorption that is under 1 per μm, but can still matter in a thick piece, begins at the least direct gap of 2.14 eV.", "Some polarisation reaches 1 per μm at 2.73 eV, and at 2.92 eV all of them do, a spread of 0.19 eV. By axis, it is first reached at 2.92 eV across c and 2.73 eV along c.", "Up to 9 eV, the mean ε₂, smoothed by 0.1 eV, has peaks of 2.6 at 3.5 eV, 5.2 at 5.5 eV and 2.7 at 7.8 eV.", "The mean index rises by 0.1134 from 656 to 486 nm, for an Abbe number of 9.2, which doesn't count, since the crystal absorbs at or near those wavelengths.", "Sunlight (AM1.5G) offers 12.3 mA/cm² above the band gap of 2.11 eV, of which a film 500 nm thick on a mirror, with no reflection at its front, absorbs 3.3. With only the radiative loss of a perfect absorber with that gap, a film's efficiency would be 5.4%.", "Spin–orbit coupling, which is left out, narrows the least direct gap by 0.33 eV, and may move the onsets by as much. The absorption at 589 nm could then be much stronger. A solar cell's efficiency could be far from this one."]}, "run_times": {"this_property": ["HSE06 single point with band energies (9 atoms, 75 k-points, bands at 3 k-points): 18 s on 16 vCPUs (AMD EPYC).", "r²SCAN+rVV10 single point with independent-particle optics, 2 runs (9 atoms, 75 k-points): 25 s (1 k-point for the optics, 17 empty bands) and 2.4 min (59 empty bands, k·p interpolation between the k-points) on 4 vCPUs (AMD EPYC).", "Together these used 16 vCPU-minutes."]}}